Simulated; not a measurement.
{"material": "monolayer SnS on W(100)", "family": "contacts to monolayer semiconductors", "design": {"channel": "SnS", "contact": "W", "face": "(100)"}, "system": "monolayer SnS on W(100)", "channel": "SnS", "contact": "W", "contact_structure": "bcc", "contact_face": "(100)", "method": "One unstrained sheet on a slab of the contact, relaxed in r²SCAN+rVV10 by our DFT code, with 0.1 eV of Gaussian smearing, from a structure that the learned potential PET-MAD had chosen and relaxed. The Fermi level and the electrostatic potential are from r²SCAN+rVV10 single points in our DFT code. The work of separation is from r²SCAN+rVV10 single points on the whole and its two parts, in our DFT code. The free sheet's HSE06 band edges, from our DFT code, with corrections for spin–orbit coupling and the k-mesh from r²SCAN+rVV10 in VASP 6.6.1 (our patched build), are placed by the electrostatic potential at the sheet's innermost atoms. The values are the cells' weighted mean.", "check_against_measurements": {"summary": "Against published spectra of 18 monolayers on clean conductors (such as those of Bruix et al.), hole barriers were 0.20 eV off (root mean square, and 0.64 at worst), and the change from one channel to another 0.13 eV off, while three monolayer transistors' electron barriers (Xing et al. and Liu et al.) were 0.16 to 0.63 eV under the calculated ones. The change from one contact to another is much less sure: in those spectra it was 0.23 eV off, no better than predicting no change (0.20), and in devices, mostly of thicker flakes that were calculated as one sheet, it was 0.34 eV off against 0.42, a gain that rests on one laboratory's series, with only 5 of 14 large calculated changes measured at half their size or more. One more measured contact gave no result, as its relaxation didn't settle. A later comparison, with one spectrum each of MoSSe, WSSe, PtTe₂, phosphorene, arsenene and PbI₂ (such as that of Sakano et al.), was worse: their hole barriers were 0.38 eV off (0.73 for phosphorene), and a change of channel 0.41 eV, against 0.73 for predicting none. Beyond those, only the dichalcogenides of Mo and W, PtSe₂, InSe and GaSe were compared. The other properties, the metallic compounds and most of the other contacts weren't.", "properties": {"electron barrier": {"bar": "missed, with an error of 0.23 eV in a change of contact in spectra, against 0.20 for predicting no change, though it met the bar in devices and, over all the spectra, for a change of channel", "least_change_taken_as_resolved": "0.45 eV"}, "hole barrier": {"bar": "missed, with an error of 0.23 eV in a change of contact in spectra, against 0.20 for predicting no change, though it met the bar in devices and, over all the spectra, for a change of channel", "least_change_taken_as_resolved": "0.45 eV"}}, "failed": {"a barrier's change between two contacts, against spectra": "an error in a change of 0.23 eV, against a bar of 0.40 and 0.20 for predicting no change, though it beat that against devices"}}, "limits": "This is an ideal, clean and static contact to an undoped sheet, unlike a metal that is evaporated straight onto one. The free sheet's edges are moved rigidly, which leaves out the contact's screening of the gap and the mixing of their states. Barriers read from transistors can be far lower. Only pure Fe, Co and Ni have spin, and no charge density wave is looked for, though a contact's free top layer can relax into one. The sheet can shift one thin slab's work function by up to about 0.3 eV.", "caution": "Some of these results are doubtful; see the notes after them.", "definitions": "The electron barrier is the sheet's conduction edge less the Fermi level, and the hole barrier the Fermi level less its valence edge. The spacing is between the two facing planes of atoms. Each element of the sheet's lower face counts as a plane of its own, and the spacing is to the mean height of whichever lies lower. The work of separation parts the two without letting either relax.", "free_sheet": {"structure": "puckered", "lattice_A": [3.959, 4.351], "ionisation_energy_eV": 5.134, "electron_affinity_eV": 2.996}, "values": {"electron_barrier_eV": 0.568, "hole_barrier_eV": 1.57, "work_function_of_slab_underside_eV": 4.204, "vacuum_level_change_on_adding_sheet_eV": -0.016, "rigid_work_of_separation_J_per_m2": 4.847, "spacing_between_outer_planes_A": 1.751}, "cells": [{"contact_thickness": "6 planes", "contact_strains": [0.0418, -0.0348], "area_A2": 120.58, "weight": 0.5, "values": {"electron_barrier_eV": 0.705, "hole_barrier_eV": 1.433, "work_function_of_slab_underside_eV": 4.199, "vacuum_level_change_on_adding_sheet_eV": 0.168, "rigid_work_of_separation_J_per_m2": 5.04, "spacing_between_outer_planes_A": 1.743}, "largest_force_eV_per_A": 0.041, "structure_from_learned_potential": {"cell_A": [[3.959, 8.701, 0.0], [-11.878, 4.351, 0.0], [0.0, 0.0, 27.64]], "symbols": ["Sn", "Sn", "S", "S", "Sn", "Sn", "S", "S", "Sn", "Sn", "S", "S", "Sn", "Sn", "S", "S", "Sn", "Sn", "S", "S", "Sn", "Sn", "S", "S", "Sn", "Sn", "S", "S", "W", "W", "W", "W", "W", "W", "W", "W", "W", "W", "W", "W", "W", "W", "W", "W", "W", "W", "W", "W", "W", "W", "W", "W", "W", "W", "W", "W", "W", "W", "W", "W", "W", "W", "W", "W", "W", "W", "W", "W", "W", "W", "W", "W", "W", "W", "W", "W", "W", "W", "W", "W", "W", "W", "W", "W", "W", "W", "W", "W", "W", "W", "W", "W", "W", "W", "W", "W", "W", "W", "W", "W"], "positions_A": [[-3.162, 11.837, 17.11], [-2.221, 15.16, 19.888], [-4.335, 13.618, 20.146], [-2.28, 14.224, 16.666], [-4.376, 16.94, 16.43], [-3.278, 18.722, 20.64], [-4.666, 17.09, 18.921], [-1.659, 19.299, 16.667], [0.124, 11.742, 16.517], [1.278, 14.991, 18.835], [-0.443, 13.266, 19.562], [1.506, 14.709, 15.973], [-1.213, 16.566, 17.122], [0.877, 20.042, 20.046], [-0.975, 18.289, 19.89], [1.249, 17.948, 16.656], [3.907, 7.077, 16.843], [5.523, 10.064, 18.748], [4.027, 7.795, 19.225], [6.081, 9.558, 16.063], [3.807, 12.225, 16.92], [5.265, 14.927, 19.385], [3.211, 13.237, 19.168], [4.982, 14.763, 16.689], [3.659, 17.374, 16.794], [5.218, 19.558, 19.168], [3.813, 17.302, 19.25], [6.59, 18.299, 16.669], [-6.229, 9.142, 14.761], [-3.328, 7.955, 14.723], [-0.364, 6.786, 14.774], [2.548, 5.854, 14.762], [-7.628, 6.088, 14.785], [-4.703, 5.106, 14.804], [-1.73, 4.034, 14.718], [1.441, 2.869, 14.732], [-8.932, 3.27, 14.771], [-5.981, 2.065, 14.748], [-2.819, 1.066, 14.73], [0.075, 0.162, 14.762], [-4.132, 9.963, 13.205], [-1.133, 8.844, 13.23], [1.824, 7.801, 13.192], [-7.112, 11.089, 13.24], [-5.463, 7.078, 13.243], [-2.5, 5.971, 13.174], [0.494, 4.884, 13.218], [-8.403, 8.177, 13.228], [-6.762, 4.136, 13.245], [-3.813, 3.067, 13.265], [-0.808, 2.025, 13.192], [-9.712, 5.268, 13.151], [-5.939, 2.175, 11.595], [-2.97, 1.088, 11.595], [-11.878, 4.351, 11.595], [-8.908, 3.263, 11.595], [-3.299, 7.976, 11.595], [-0.33, 6.888, 11.595], [-9.238, 10.152, 11.595], [-6.269, 9.064, 11.595], [-4.619, 5.076, 11.595], [-1.65, 3.988, 11.595], [-10.558, 7.251, 11.595], [-7.589, 6.163, 11.595], [-3.794, 3.082, 10.062], [-0.825, 1.994, 10.062], [-9.733, 5.257, 10.062], [-6.764, 4.169, 10.062], [-1.155, 8.882, 10.062], [1.815, 7.795, 10.062], [-7.094, 11.058, 10.062], [-4.124, 9.97, 10.062], [-2.475, 5.982, 10.062], [0.495, 4.894, 10.062], [-8.414, 8.157, 10.062], [-5.444, 7.07, 10.062], [-1.65, 3.988, 8.395], [1.32, 2.9, 8.395], [-7.589, 6.163, 8.395], [-4.619, 5.076, 8.395], [-2.97, 1.088, 8.395], [0.0, 0.0, 8.395], [-8.908, 3.263, 8.395], [-5.939, 2.175, 8.395], [-0.33, 6.888, 8.395], [2.64, 5.801, 8.395], [-6.269, 9.064, 8.395], [-3.299, 7.976, 8.395], [0.495, 4.894, 7.0], [-8.414, 8.157, 7.0], [-5.444, 7.07, 7.0], [-2.475, 5.982, 7.0], [-0.825, 1.994, 7.0], [-9.733, 5.257, 7.0], [-6.764, 4.169, 7.0], [-3.794, 3.082, 7.0], [1.815, 7.795, 7.0], [-7.094, 11.058, 7.0], [-4.124, 9.97, 7.0], [-1.155, 8.882, 7.0]]}, "structure_after_dft": {"cell_A": [[3.959, 8.701, 0.0], [-11.878, 4.351, 0.0], [0.0, 0.0, 27.64]], "symbols": ["Sn", "Sn", "S", "S", "Sn", "Sn", "S", "S", "Sn", "Sn", "S", "S", "Sn", "Sn", "S", "S", "Sn", "Sn", "S", "S", "Sn", "Sn", "S", "S", "Sn", "Sn", "S", "S", "W", "W", "W", "W", "W", "W", "W", "W", "W", "W", "W", "W", "W", "W", "W", "W", "W", "W", "W", "W", "W", "W", "W", "W", "W", "W", "W", "W", "W", "W", "W", "W", "W", "W", "W", "W", "W", "W", "W", "W", "W", "W", "W", "W", "W", "W", "W", "W", "W", "W", "W", "W", "W", "W", "W", "W", "W", "W", "W", "W", "W", "W", "W", "W", "W", "W", "W", "W", "W", "W", "W", "W"], "positions_A": [[-3.149, 11.9, 16.978], [-2.21, 15.623, 19.87], [-4.041, 13.801, 20.111], [-2.217, 14.248, 16.589], [-4.398, 16.914, 16.315], [-3.057, 18.501, 20.825], [-4.829, 16.851, 18.757], [-1.638, 19.302, 16.689], [0.137, 11.786, 16.488], [1.44, 15.152, 18.696], [-0.193, 14.078, 20.422], [1.606, 14.723, 15.845], [-1.143, 16.547, 17.062], [1.069, 20.254, 19.835], [-0.668, 18.517, 20.249], [1.362, 17.986, 16.65], [3.919, 7.008, 16.824], [5.719, 10.272, 18.721], [3.736, 7.309, 19.276], [6.06, 9.571, 16.003], [3.64, 12.074, 16.91], [5.288, 14.824, 19.476], [2.834, 12.921, 19.151], [4.938, 14.691, 16.708], [3.786, 17.343, 16.864], [4.368, 20.388, 19.541], [3.651, 16.904, 19.282], [6.619, 18.239, 16.719], [-6.223, 9.146, 14.733], [-3.311, 7.993, 14.729], [-0.343, 6.812, 14.735], [2.523, 5.849, 14.743], [-7.601, 6.08, 14.696], [-4.7, 5.112, 14.682], [-1.725, 4.008, 14.635], [1.384, 2.859, 14.696], [-8.933, 3.251, 14.731], [-5.945, 2.072, 14.702], [-2.826, 1.061, 14.732], [0.059, 0.13, 14.753], [-4.119, 9.967, 13.176], [-1.121, 8.864, 13.199], [1.821, 7.805, 13.179], [-7.112, 11.07, 13.214], [-5.454, 7.091, 13.192], [-2.495, 6.003, 13.167], [0.478, 4.889, 13.186], [-8.413, 8.168, 13.204], [-6.769, 4.136, 13.191], [-3.806, 3.069, 13.223], [-0.794, 2.007, 13.179], [-9.719, 5.254, 13.158], [-5.939, 2.175, 11.579], [-2.97, 1.088, 11.579], [-11.878, 4.351, 11.579], [-8.908, 3.263, 11.579], [-3.299, 7.976, 11.579], [-0.33, 6.888, 11.579], [-9.238, 10.152, 11.579], [-6.269, 9.064, 11.579], [-4.619, 5.076, 11.579], [-1.65, 3.988, 11.579], [-10.558, 7.251, 11.579], [-7.589, 6.163, 11.579], [-3.794, 3.082, 10.046], [-0.825, 1.994, 10.046], [-9.733, 5.257, 10.046], [-6.764, 4.169, 10.046], [-1.155, 8.882, 10.046], [1.815, 7.795, 10.046], [-7.094, 11.058, 10.046], [-4.124, 9.97, 10.046], [-2.475, 5.982, 10.046], [0.495, 4.894, 10.046], [-8.414, 8.157, 10.046], [-5.444, 7.07, 10.046], [-1.65, 3.988, 8.41], [1.32, 2.9, 8.41], [-7.589, 6.163, 8.41], [-4.619, 5.076, 8.41], [-2.97, 1.088, 8.41], [0.0, 0.0, 8.41], [-8.908, 3.263, 8.41], [-5.939, 2.175, 8.41], [-0.33, 6.888, 8.41], [2.64, 5.801, 8.41], [-6.269, 9.064, 8.41], [-3.299, 7.976, 8.41], [0.495, 4.894, 7.015], [-8.414, 8.157, 7.015], [-5.444, 7.07, 7.015], [-2.475, 5.982, 7.015], [-0.825, 1.994, 7.015], [-9.733, 5.257, 7.015], [-6.764, 4.169, 7.015], [-3.794, 3.082, 7.015], [1.815, 7.795, 7.015], [-7.094, 11.058, 7.015], [-4.124, 9.97, 7.015], [-1.155, 8.882, 7.015]]}}, {"contact_thickness": "7 planes", "contact_strains": [0.0418, -0.0348], "area_A2": 120.58, "weight": 0.5, "values": {"electron_barrier_eV": 0.431, "hole_barrier_eV": 1.707, "work_function_of_slab_underside_eV": 4.208, "vacuum_level_change_on_adding_sheet_eV": -0.2, "rigid_work_of_separation_J_per_m2": 4.654, "spacing_between_outer_planes_A": 1.758}, "largest_force_eV_per_A": 0.034, "structure_from_learned_potential": {"cell_A": [[3.959, 8.701, 0.0], [-11.878, 4.351, 0.0], [0.0, 0.0, 29.348]], "symbols": ["Sn", "Sn", "S", "S", "Sn", "Sn", "S", "S", "Sn", "Sn", "S", "S", "Sn", "Sn", "S", "S", "Sn", "Sn", "S", "S", "Sn", "Sn", "S", "S", "Sn", "Sn", "S", "S", "W", "W", "W", "W", "W", "W", "W", "W", "W", "W", "W", "W", "W", "W", "W", "W", "W", "W", "W", "W", "W", "W", "W", "W", "W", "W", "W", "W", "W", "W", "W", "W", "W", "W", "W", "W", "W", "W", "W", "W", "W", "W", "W", "W", "W", "W", "W", "W", "W", "W", "W", "W", "W", "W", "W", "W", "W", "W", "W", "W", "W", "W", "W", "W", "W", "W", "W", "W", "W", "W", "W", "W", "W", "W", "W", "W", "W", "W", "W", "W", "W", "W", "W", "W"], "positions_A": [[-3.208, 11.798, 18.681], [-2.068, 14.777, 21.108], [-4.218, 13.415, 21.844], [-2.281, 14.207, 18.241], [-4.358, 16.912, 17.963], [-3.356, 18.372, 22.348], [-4.58, 16.73, 20.48], [-1.632, 19.256, 18.246], [0.075, 11.797, 18.078], [1.283, 14.779, 20.436], [-0.324, 12.803, 20.594], [1.516, 14.717, 17.637], [-1.117, 16.535, 18.572], [0.853, 19.785, 21.568], [-1.082, 18.091, 21.54], [1.324, 17.938, 18.262], [3.945, 6.981, 18.378], [5.81, 10.134, 20.37], [3.948, 7.443, 20.852], [6.138, 9.557, 17.652], [3.769, 12.161, 18.469], [5.169, 14.615, 20.99], [3.134, 12.982, 20.769], [4.975, 14.715, 18.301], [3.732, 17.341, 18.453], [6.393, 18.332, 20.995], [4.074, 17.114, 20.91], [6.653, 18.321, 18.313], [-6.222, 9.144, 16.318], [-3.257, 7.95, 16.316], [-0.383, 6.765, 16.399], [2.509, 5.831, 16.353], [-7.616, 6.076, 16.353], [-4.673, 5.15, 16.366], [-1.767, 4.053, 16.324], [1.437, 2.847, 16.317], [-8.923, 3.261, 16.354], [-5.967, 2.077, 16.341], [-2.816, 1.087, 16.381], [0.093, 0.146, 16.385], [-4.119, 9.966, 14.781], [-1.118, 8.849, 14.818], [1.817, 7.811, 14.794], [-7.121, 11.09, 14.815], [-5.453, 7.091, 14.8], [-2.495, 5.977, 14.729], [0.484, 4.885, 14.797], [-8.407, 8.171, 14.791], [-6.759, 4.14, 14.808], [-3.813, 3.069, 14.831], [-0.815, 2.019, 14.791], [-9.715, 5.262, 14.73], [-5.939, 2.175, 13.202], [-2.97, 1.088, 13.202], [-11.878, 4.351, 13.202], [-8.908, 3.263, 13.202], [-3.299, 7.976, 13.202], [-0.33, 6.888, 13.202], [-9.238, 10.152, 13.202], [-6.269, 9.064, 13.202], [-4.619, 5.076, 13.202], [-1.65, 3.988, 13.202], [-10.558, 7.251, 13.202], [-7.589, 6.163, 13.202], [-3.794, 3.082, 11.61], [-0.825, 1.994, 11.61], [-9.733, 5.257, 11.61], [-6.764, 4.169, 11.61], [-1.155, 8.882, 11.61], [1.815, 7.795, 11.61], [-7.094, 11.058, 11.61], [-4.124, 9.97, 11.61], [-2.475, 5.982, 11.61], [0.495, 4.894, 11.61], [-8.414, 8.157, 11.61], [-5.444, 7.07, 11.61], [-1.65, 3.988, 10.056], [1.32, 2.9, 10.056], [-7.589, 6.163, 10.056], [-4.619, 5.076, 10.056], [-2.97, 1.088, 10.056], [0.0, 0.0, 10.056], [-8.908, 3.263, 10.056], [-5.939, 2.175, 10.056], [-0.33, 6.888, 10.056], [2.64, 5.801, 10.056], [-6.269, 9.064, 10.056], [-3.299, 7.976, 10.056], [0.495, 4.894, 8.402], [-8.414, 8.157, 8.402], [-5.444, 7.07, 8.402], [-2.475, 5.982, 8.402], [-0.825, 1.994, 8.402], [-9.733, 5.257, 8.402], [-6.764, 4.169, 8.402], [-3.794, 3.082, 8.402], [1.815, 7.795, 8.402], [-7.094, 11.058, 8.402], [-4.124, 9.97, 8.402], [-1.155, 8.882, 8.402], [-9.238, 10.152, 7.0], [-6.269, 9.064, 7.0], [-3.299, 7.976, 7.0], [-0.33, 6.888, 7.0], [-10.558, 7.251, 7.0], [-7.589, 6.163, 7.0], [-4.619, 5.076, 7.0], [-1.65, 3.988, 7.0], [-11.878, 4.351, 7.0], [-8.908, 3.263, 7.0], [-5.939, 2.175, 7.0], [-2.97, 1.088, 7.0]]}, "structure_after_dft": {"cell_A": [[3.959, 8.701, 0.0], [-11.878, 4.351, 0.0], [0.0, 0.0, 29.348]], "symbols": ["Sn", "Sn", "S", "S", "Sn", "Sn", "S", "S", "Sn", "Sn", "S", "S", "Sn", "Sn", "S", "S", "Sn", "Sn", "S", "S", "Sn", "Sn", "S", "S", "Sn", "Sn", "S", "S", "W", "W", "W", "W", "W", "W", "W", "W", "W", "W", "W", "W", "W", "W", "W", "W", "W", "W", "W", "W", "W", "W", "W", "W", "W", "W", "W", "W", "W", "W", "W", "W", "W", "W", "W", "W", "W", "W", "W", "W", "W", "W", "W", "W", "W", "W", "W", "W", "W", "W", "W", "W", "W", "W", "W", "W", "W", "W", "W", "W", "W", "W", "W", "W", "W", "W", "W", "W", "W", "W", "W", "W", "W", "W", "W", "W", "W", "W", "W", "W", "W", "W", "W", "W"], "positions_A": [[-3.155, 11.804, 18.688], [-2.205, 14.99, 21.06], [-4.266, 13.461, 21.792], [-2.345, 14.188, 18.236], [-4.375, 16.904, 17.907], [-3.428, 18.504, 22.358], [-4.322, 16.635, 20.478], [-1.586, 19.253, 18.281], [0.115, 11.82, 17.998], [1.217, 14.721, 20.392], [-0.187, 12.628, 20.378], [1.608, 14.723, 17.601], [-1.105, 16.51, 18.542], [0.801, 19.823, 21.576], [-1.088, 18.122, 21.856], [1.307, 17.914, 18.278], [4.013, 6.964, 18.346], [5.784, 10.187, 20.347], [4.064, 7.57, 20.805], [6.103, 9.559, 17.613], [3.774, 12.201, 18.498], [5.175, 14.731, 20.953], [3.19, 13.075, 20.826], [4.958, 14.699, 18.284], [3.696, 17.354, 18.386], [6.36, 18.339, 20.967], [4.048, 17.123, 20.871], [6.647, 18.329, 18.319], [-6.201, 9.138, 16.307], [-3.263, 7.946, 16.307], [-0.372, 6.781, 16.356], [2.525, 5.846, 16.341], [-7.629, 6.064, 16.316], [-4.728, 5.147, 16.323], [-1.752, 4.043, 16.303], [1.406, 2.86, 16.308], [-8.929, 3.251, 16.335], [-5.968, 2.081, 16.333], [-2.81, 1.083, 16.361], [0.078, 0.14, 16.368], [-4.118, 9.965, 14.765], [-1.124, 8.859, 14.798], [1.822, 7.809, 14.771], [-7.108, 11.079, 14.802], [-5.455, 7.083, 14.776], [-2.502, 5.979, 14.734], [0.478, 4.884, 14.78], [-8.41, 8.166, 14.783], [-6.774, 4.135, 14.786], [-3.816, 3.078, 14.805], [-0.8, 2.017, 14.78], [-9.725, 5.252, 14.731], [-5.939, 2.175, 13.192], [-2.97, 1.088, 13.192], [-11.878, 4.351, 13.192], [-8.908, 3.263, 13.192], [-3.299, 7.976, 13.192], [-0.33, 6.888, 13.192], [-9.238, 10.152, 13.192], [-6.269, 9.064, 13.192], [-4.619, 5.076, 13.192], [-1.65, 3.988, 13.192], [-10.558, 7.251, 13.192], [-7.589, 6.163, 13.192], [-3.794, 3.082, 11.624], [-0.825, 1.994, 11.624], [-9.733, 5.257, 11.624], [-6.764, 4.169, 11.624], [-1.155, 8.882, 11.624], [1.815, 7.795, 11.624], [-7.094, 11.058, 11.624], [-4.124, 9.97, 11.624], [-2.475, 5.982, 11.624], [0.495, 4.894, 11.624], [-8.414, 8.157, 11.624], [-5.444, 7.07, 11.624], [-1.65, 3.988, 10.054], [1.32, 2.9, 10.054], [-7.589, 6.163, 10.054], [-4.619, 5.076, 10.054], [-2.97, 1.088, 10.054], [0.0, 0.0, 10.054], [-8.908, 3.263, 10.054], [-5.939, 2.175, 10.054], [-0.33, 6.888, 10.054], [2.64, 5.801, 10.054], [-6.269, 9.064, 10.054], [-3.299, 7.976, 10.054], [0.495, 4.894, 8.438], [-8.414, 8.157, 8.438], [-5.444, 7.07, 8.438], [-2.475, 5.982, 8.438], [-0.825, 1.994, 8.438], [-9.733, 5.257, 8.438], [-6.764, 4.169, 8.438], [-3.794, 3.082, 8.438], [1.815, 7.795, 8.438], [-7.094, 11.058, 8.438], [-4.124, 9.97, 8.438], [-1.155, 8.882, 8.438], [-9.238, 10.152, 7.036], [-6.269, 9.064, 7.036], [-3.299, 7.976, 7.036], [-0.33, 6.888, 7.036], [-10.558, 7.251, 7.036], [-7.589, 6.163, 7.036], [-4.619, 5.076, 7.036], [-1.65, 3.988, 7.036], [-11.878, 4.351, 7.036], [-8.908, 3.263, 7.036], [-5.939, 2.175, 7.036], [-2.97, 1.088, 7.036]]}}], "notes_on_the_results": {"notes": ["in the first cell, the atoms of the sheet's lowest plane lie from 1.13 to 2.00 Å over the contact's top plane, and the barriers are means over places that differ by up to 0.76 eV", "in the second cell, the atoms of the sheet's lowest plane lie from 1.27 to 1.99 Å over the contact's top plane, and the barriers are means over places that differ by up to 0.92 eV", "a bond in the sheet has changed by over 10%, so the barriers only say where the free sheet's edges would lie"]}, "run_times": ["starting structure from the learned potential PET-MAD, 2 runs (100 to 112 atoms): 72 to 121 s each on 16 vCPUs (AMD EPYC, Intel Xeon).", "r²SCAN+rVV10 relaxation in our DFT code, 2 runs (100 to 112 atoms): 648 to 1,203 s each on 60 vCPUs (AMD EPYC).", "r²SCAN+rVV10 single point in our DFT code, 2 runs (100 to 112 atoms): 109 to 250 s each on 60 vCPUs (AMD EPYC).", "r²SCAN+rVV10 single points on the whole and its two parts in our DFT code, 2 runs (100 to 112 atoms): 280 to 451 s each on 60 vCPUs (AMD EPYC)."]}